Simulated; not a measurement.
{"formula": "Au12Ge", "space_group": "Im-3", "property": "Mössbauer parameters", "of": {"nucleus": "197Au"}, "method": {"name": "r²SCAN", "program": "dft", "known_error": "Those of linear gold(I) were 11 to 38% too small, and those of square-planar gold(III) up to 1.9 mm/s off, most of all where the measured one is near zero."}, "notes": ["Spin–orbit coupling is left out, which can move the gradients at and beside Au. In our tests it moved some heavy elements' by next to nothing, and Bi's in Bi₂Se₃ by over half."], "structure": {"cell": {"a": 7.749}, "sites": [["Au", "24g", 0, 0.1839, 0.3134], ["Ge", "2a", 0, 0, 0]], "relaxed_in": "r²SCAN", "starting_structure": "a calculated one from the Alexandria database"}, "values": {"sites": {"Au": {"isomer_shift_mm_per_s": null, "quadrupole_splitting_mm_per_s": 0.64, "Vzz_1e21_V_per_m2": 5.99, "asymmetry": 0.18, "Vzz_axis": "towards a neighbouring Ge"}}}, "ground_state": {"method": "r²SCAN", "program": "dft", "energy_above_hull_meV_per_atom": 81, "magnetic_order": "none"}, "notes_on_the_results": {"notes": ["The parameters are for atoms at rest. Velocities are for the γ ray of 77.3 keV. The splitting has the sign of eQVzz, for the ground level's tabulated quadrupole moment Q of +547 mb (Stone, IAEA, INDC(NDS)-0833, 2021).", "At Au the isomer shift comes out as −0.33 mm/s.", "By Löwdin's projections in the DFT code, Au's d orbitals hold 9.75 electrons, and dxy + dx²−y² − (dxz + dyz)/2 − dz² is +0.03, with z along the axis of Vzz. These counts move charge from anions to cations, so they compare only between sites with like neighbours, and to about 0.03 electron. A positive imbalance makes Vzz more positive, but uneven p orbitals, which aren't counted, often outweigh it.", "The isomer shift is against a source in Pt, from the density at the nucleus by a straight line that is fitted to the measured shifts of 12 sites. It misses those by nearly a fifth of their range, so the shift isn't given as a value."]}, "run_times": {"this_property": ["r²SCAN single point with electric field gradients (13 atoms, 864 k-points): 90 s on 4 vCPUs (Intel Xeon).", "r²SCAN single point with electric field gradients on a coarser k-mesh as a check (13 atoms, 8×8×8 k-mesh): 46 s on 4 vCPUs (Intel Xeon).", "r²SCAN single point (13 atoms, 8×8×8 k-mesh): 60 s on 4 vCPUs (Intel Xeon).", "Together these used 13 vCPU-minutes."]}}